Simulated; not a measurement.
{"formula": "Na2Pb2O3", "space_group": "C2/m", "property": "refractive index and optical absorption", "method": {"name": "r²SCAN+rVV10 by independent particles, moved to HSE06's gap, without excitons, local fields, phonons or spin–orbit coupling", "program": "dft", "known_error": "In our tests on 54 crystals with direct gaps over 1.2 eV, it missed the refractive index measured below the gap by 3% on average, while Abbe numbers were about a quarter too high, and absorption near the edge was often only half the measured."}, "notes": ["Local fields would lower the index and the absorption most for light polarised perpendicular to its layers. In our tests on four layered semiconductors, that index less the one within the layers was 0.2 to 0.6 too high, so a large birefringence may be half the real one, and a small one many times too small or of the wrong sign. If p, d or f levels of Pb form a band edge, spin–orbit coupling mixes them, which can brighten a weak or forbidden transition, though not one that parity forbids, and can shrink the spread between polarisations.", "The onsets share the error of HSE06's gap. In our tests on 150 semiconductors to which it gave 1 to 4 eV, HSE06 missed the measured gap by 0.3 eV on average, and was up to about 1 eV too narrow in ionic ones.", "Coordinates of k are in the reciprocal axes of the conventional cell.", "The remaining notes are on the crystal's structure and ground state.", "The gap in r²SCAN+rVV10 is typically 20 to 30% too narrow, by our tests."], "caution": "The crystal's structure or ground state is in some doubt; see the notes after the results.", "structure": {"cell": {"a": 11.177, "b": 3.313, "c": 6.695, "beta": 99.2}, "sites": [["Na", "4i", 0.3652, 0, 0.1106], ["Pb", "4i", 0.1176, 0, 0.3071], ["O", "2a", 0, 0, 0], ["O", "4i", 0.2664, 0, 0.7766]], "relaxed_in": "r²SCAN+rVV10", "starting_structure": "a calculated one from the Alexandria database"}, "values": {"refractive_index_at_long_wavelengths": 2.23, "electronic_permittivity": 4.97, "refractive_index_at_589_nm": 2.4, "refractive_index_at_589_nm_by_polarisation": {"at 22° from a": 2.28, "at 32° from c": 2.44, "along b": 2.47}, "birefringence_at_long_wavelengths": 0.146, "birefringence_at_589_nm": 0.184, "abbe_number": null, "onset_of_direct_absorption_at_1_per_μm_eV": 2.73, "onset_above_band_gap_eV": 0.43, "onset_of_direct_absorption_at_10_per_μm_eV": 3.09, "direct_absorption_at_589_nm_per_μm": 0, "efficiency_of_an_ideal_solar_cell_0.5_μm_thick_by_direct_absorption_percent": 6.7}, "ground_state": {"method": "r²SCAN+rVV10", "program": "dft", "energy_above_hull_meV_per_atom": 39, "magnetic_order": "none"}, "notes_on_the_results": {"notes": ["Every transition is moved up by 0.44 eV, which makes the least direct gap 2.72 eV, as in HSE06. The band gap in HSE06 is 2.30 eV, and without phonons nothing is absorbed between the two.", "The transition across r²SCAN+rVV10's least direct gap, at a point near k = (0.03, 0.49, 0), is weak: its Kane energy 2|p|²/m is 0.09 eV, as a mean over polarisations. The first transition at that point whose mean Kane energy is 1 eV or more lies 0.90 eV higher.", "Some polarisation reaches 1 per μm at 2.72 eV, and at 2.98 eV all of them do, a spread of 0.26 eV. The first polarisation lies along b and the last nearly perpendicular to the bc plane, 90° apart.", "Up to 10 eV, the mean ε₂, smoothed by 0.1 eV, has peaks of 6.5 at 4.7 eV and 6.8 at 5.5 eV.", "The mean index rises by 0.1852 from 656 to 486 nm, for an Abbe number of 7.6, which doesn't count, since the crystal absorbs at or near those wavelengths.", "Sunlight (AM1.5G) offers 9.0 mA/cm² above the band gap of 2.30 eV, of which a film 500 nm thick on a mirror, with no reflection at its front, absorbs 3.7 by direct transitions. With only the radiative loss of a perfect absorber with that gap, a film's efficiency would be 6.7%. With so indirect a gap a real film also absorbs with a phonon's help, as silicon does, and could be far more efficient.", "The remaining notes are on the crystal's structure and ground state.", "The crystal lies 39 meV per atom above another structure of this formula, one from our own calculations in space group C2/c."]}, "run_times": {"this_property": ["HSE06 single point with band energies (7 atoms, 80 k-points, bands at 4 k-points): 9 s on 16 vCPUs (Intel Xeon).", "r²SCAN+rVV10 single point with independent-particle optics (7 atoms, 144 k-points, 58 bands, k·p interpolation between the k-points): 29 s on 4 vCPUs (Intel Xeon).", "r²SCAN+rVV10 single point with independent-particle optics (7 atoms, 144 k-points, 1 k-point for the optics, 12 empty bands): 18 s on 4 vCPUs (Intel Xeon).", "Together these used 5.5 vCPU-minutes."]}}